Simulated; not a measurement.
{"formula": "Sr2Zn7Ga", "space_group": "P-4m2", "property": "electric field gradients and quadrupole couplings", "method": {"name": "r²SCAN", "program": "dft", "known_error": "In our tests on 74 crystals, 83 quadrupole couplings of various elements lay typically 10% from the measured ones, and within 25% four times in five, though small ones can be far off."}, "notes": ["The gradients are for atoms at rest. Vzz is the tensor's principal value of largest size. A coupling is the size of eQVzz/h, for the isotope's tabulated quadrupole moment Q (Stone, IAEA, INDC(NDS)-0833, 2021). A site's number counts its element's sites in the structure's order."], "caution": "Some of these results are doubtful; see the notes after them.", "structure": {"cell": {"a": 4.324, "c": 10.713}, "sites": [["Sr", "2g", 0, 0.5, 0.2501], ["Zn", "1a", 0, 0, 0], ["Zn", "1b", 0.5, 0.5, 0], ["Zn", "1c", 0.5, 0.5, 0.5], ["Zn", "2g", 0, 0.5, 0.632], ["Zn", "2g", 0, 0.5, 0.8723], ["Ga", "1d", 0, 0, 0.5]], "relaxed_in": "r²SCAN", "starting_structure": "a calculated one from the Alexandria database"}, "values": {"sites": {"Sr": {"Vzz_1e21_V_per_m2": 1.66, "asymmetry": 0.4, "isotope": "87Sr", "quadrupole_coupling_size_MHz": 12.3, "highest_NQR_line_MHz": 2.02}, "Zn1": {"Vzz_1e21_V_per_m2": null}, "Zn2": {"Vzz_1e21_V_per_m2": null}, "Zn3": {"Vzz_1e21_V_per_m2": -1.73, "asymmetry": 0.0, "isotope": "67Zn", "quadrupole_coupling_size_MHz": 5.09, "highest_NQR_line_MHz": 1.53}, "Zn4": {"Vzz_1e21_V_per_m2": -0.88, "asymmetry": 0.72, "isotope": "67Zn", "quadrupole_coupling_size_MHz": 2.61, "highest_NQR_line_MHz": 0.723}, "Zn5": {"Vzz_1e21_V_per_m2": -0.3, "asymmetry": 0.55, "isotope": "67Zn", "quadrupole_coupling_size_MHz": 0.88, "highest_NQR_line_MHz": 0.251}, "Ga": {"Vzz_1e21_V_per_m2": -3.59, "asymmetry": 0.0, "Vzz_axis": "along c", "isotope": "69Ga", "quadrupole_coupling_size_MHz": 14.9, "highest_NQR_line_MHz": 7.43}}}, "ground_state": {"method": "r²SCAN", "program": "dft", "energy_above_hull_meV_per_atom": 33, "magnetic_order": "none"}, "notes_on_the_results": {"notes": ["In 10²¹ V/m², Vzz comes out as −0.42 (asymmetry 0.00) at Zn1 and −0.24 (asymmetry 0.00) at Zn2. That isn't given as a value, since it changes much with the k-points.", "By Löwdin's projections, Ga's p orbital along the axis of Vzz holds 1.07 electrons, and the two across it 1.05 each on average. These counts move charge from anions to cations, so they compare only between sites with like neighbours, and to about 0.03 electron. In our tests an imbalance of under 0.2 electron followed the gradient poorly.", "At Sr, Zn3, Zn4 and Zn5, a coarser mesh of k-points may change the gradient by up to a quarter, or by 0.04 × 10²¹ V/m² where it is small."]}, "run_times": {"this_property": ["r²SCAN single point with electric field gradients, 2 runs (10 atoms): 16 s (968 k-points) and 23 s (1,960 k-points) on 16 vCPUs (AMD EPYC).", "r²SCAN single point (10 atoms, 432 k-points): 35 s on 4 vCPUs (AMD EPYC).", "Together these used 13 vCPU-minutes."]}}